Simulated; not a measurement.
{"formula": "AcIF2", "space_group": "P-3m1", "property": "refractive index and optical absorption", "method": {"name": "r²SCAN with spin–orbit coupling, by independent particles, with the shift that would give HSE06's gap without the coupling, and without excitons, local fields or phonons", "program": "dft", "known_error": "In our tests it missed 15 measured gaps of compounds of Tl, Pb or Bi by 0.4 eV on average, mostly too low, and eight refractive indices were 4% too high."}, "notes": ["Each transition is smeared by 0.1 eV, which limits how well an onset is placed.", "Local fields would lower the index and the absorption most for light polarised perpendicular to its layers. In our tests on four layered semiconductors, that index less the one within the layers was 0.2 to 0.6 too high, so a large birefringence may be half the real one, and a small one many times too small or of the wrong sign.", "The onsets rest on HSE06's gap, which is too narrow in such halides, and leave out excitons, which lower a real edge and so take back part of that error. In our tests on five, that gap lay from 1.5 eV under the measured edge of absorption to 0.3 above it.", "The remaining notes are on the crystal's structure and ground state.", "The gap of a halide in r²SCAN+rVV10 is typically 25 to 35% too narrow, by our tests.", "With spin–orbit coupling a gap in r²SCAN+rVV10 is usually too narrow, so it needn't be nearer the real one than the gap without."], "structure": {"cell": {"a": 4.344, "c": 11.736}, "sites": [["Ac", "2d", "1/3", "2/3", 0.1545], ["I", "2d", "1/3", "2/3", 0.6469], ["F", "2c", 0, 0, 0.1358], ["F", "2d", "1/3", "2/3", 0.941]], "relaxed_in": "r²SCAN+rVV10", "starting_structure": "a guess, made by putting other elements into another crystal's structure, and relaxing or resizing it with learned potentials"}, "values": {"refractive_index_at_long_wavelengths": 1.89, "electronic_permittivity": 3.56, "refractive_index_at_589_nm": 1.93, "refractive_index_at_589_nm_by_polarisation": {"across c": 1.92, "along c": 1.94}, "birefringence_at_long_wavelengths": 0.017, "birefringence_at_589_nm": 0.016, "abbe_number": 31, "onset_of_direct_absorption_at_1_per_μm_eV": 5.2, "onset_above_band_gap_eV": 0.15, "onset_of_direct_absorption_at_10_per_μm_eV": 5.72, "direct_absorption_at_589_nm_per_μm": 0, "efficiency_of_an_ideal_solar_cell_0.5_μm_thick_by_direct_absorption_percent": 0.0}, "ground_state": {"method": "r²SCAN+rVV10", "program": "dft", "energy_above_hull_meV_per_atom": 0, "magnetic_order": "none"}, "notes_on_the_results": {"notes": ["Every transition is moved up by 0.50 eV, which without the coupling would make the least direct gap 5.40 eV, as in HSE06. The coupling narrows r²SCAN's least direct gap by 0.34 eV, to 4.56 eV, which the shift makes 5.06 eV. The band gap is taken as 5.06 eV too, since the change in r²SCAN's would leave the one in HSE06 at 5.07 eV, above that direct gap.", "Some polarisation reaches 1 per μm at 5.17 eV, and at 5.58 eV all of them do, a spread of 0.41 eV. By axis, it is first reached at 5.17 eV across c and 5.58 eV along c.", "Up to 12 eV, the mean ε₂, smoothed by 0.1 eV, has a peak of 6.0 at 7.5 eV.", "Without the coupling, by the same functional and shift, absorption would reach 1 per μm at 5.49 eV, which is 0.09 eV above its band gap of 5.40 eV; the spread between polarisations would be 0.56 eV; the index at 589 nm would be 1.92; the Abbe number would be 32.3; a film's efficiency would be 0.0%."]}, "run_times": {"this_property": ["r²SCAN single point, 2 runs (8 atoms): 7 s (54 k-points) and 28 s (243 k-points) on 4 vCPUs (Intel Xeon).", "r²SCAN single point with band energies, 2 runs (8 atoms, 54 k-points): 15 s (bands at 15 k-points) and 34 s (bands at 59 k-points) on 4 vCPUs (Intel Xeon).", "HSE06 single point with band energies (8 atoms, 36 k-points, bands at 2 k-points): 17 s on 16 vCPUs (AMD EPYC).", "r²SCAN+SOC single point with band energies (8 atoms, 54 k-points, with a search for the band edges over many further k-points): 1.9 min on 16 vCPUs (Intel Xeon).", "r²SCAN+SOC single point with independent-particle optics (8 atoms, 144 k-points, 9,216-point k-mesh for the optics, 120 empty bands): 29 min on 32 vCPUs (Intel Xeon).", "r²SCAN single point with independent-particle optics (8 atoms, 144 k-points, 9,216-point k-mesh for the optics, 60 empty bands): 4.6 min on 16 vCPUs (Intel Xeon).", "r²SCAN single point with independent-particle optics (8 atoms, 144 k-points, 60 empty bands, k·p interpolation between the k-points): 4.4 min on 4 vCPUs (Intel Xeon).", "Together these used 18 vCPU-hours."]}}